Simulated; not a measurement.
{"formula": "C6H15BrN3NaO3", "space_group": "P31c", "property": "Raman spectrum", "method": {"name": "harmonic modes at Γ, from force constants by displacements in r²SCAN+rVV10, and Born charges and Raman tensors by perturbation theory in r²SCAN, with Placzek's formula for a powder's areas at 532 nm and 300 K, off resonance", "program": "The DFT code, with our own scripts for the modes, their symmetries and their areas", "known_error": "In our tests on 40 insulators, half of 110 measured Raman lines were met within 1.4%, and nine in ten within 7%; the line of largest area was the one that is measured strongest in 8 of 10 crystals (whose spectra we took from memory), and no efficiency was set against a measured one."}, "notes": ["Strongest means of largest area. Widths aren't calculated, and a narrow line may stand taller.", "Only a few kinds of bond are examined in naming a mode's motion, so it may also stretch others.", "Polar modes are given at their transverse frequencies, with only the Raman area that is scattered within about 15 cm⁻¹ of those. Their longitudinal and oblique waves scatter at other frequencies, and are left out of the lines, the total and the shares.", "Stability away from Γ wasn't calculated.", "The remaining notes are on the crystal's structure and ground state.", "The gap in r²SCAN+rVV10 is typically 20 to 30% too narrow, by our tests."], "structure": {"cell": {"a": 7.984, "c": 8.732}, "sites": [["Na", "2b", "1/3", "2/3", -0.0035], ["C", "6c", 0.1402, 0.4986, 0.4018], ["C", "6c", 0.1619, 0.6909, 0.3509], ["O", "6c", 0.1317, 0.6867, 0.1893], ["N", "6c", 0.0505, 0.3904, 0.8583], ["H", "6c", 0.0565, 0.2695, 0.886], ["H", "6c", 0.0601, 0.4, 0.7422], ["H", "6c", 0.0493, 0.708, 0.4087], ["H", "6c", 0.0913, 0.781, 0.166], ["H", "6c", 0.1461, 0.5043, 0.5274], ["Br", "2a", 0, 0, 0.1014]], "relaxed_in": "r²SCAN+rVV10", "starting_structure": "a measured one from the Crystallography Open Database"}, "values": {"lines_allowed_by_symmetry": 85, "strongest_line_cm-1": 3017, "strongest_line_percent_of_area": 18, "strongest_line_efficiency_1e-9_per_cm_per_sr": 110, "total_efficiency_1e-9_per_cm_per_sr": 650, "lines": [{"frequency_cm-1": 53, "symmetry": "E", "area_percent_of_strongest": 4, "kinetic_energy_and_motion": "C 43%, N 25%; shifts C₆H₁₅O₃N₃ groups"}, {"frequency_cm-1": 71, "symmetry": "A1", "area_percent_of_strongest": 8, "kinetic_energy_and_motion": "Br 66%"}, {"frequency_cm-1": 85, "symmetry": "E", "area_percent_of_strongest": 2, "kinetic_energy_and_motion": "Br 81%"}, {"frequency_cm-1": 99, "symmetry": "E", "area_percent_of_strongest": 4, "kinetic_energy_and_motion": "Br 32%, C 25%, N 21%"}, {"frequency_cm-1": 106, "symmetry": "A1", "area_percent_of_strongest": 2, "kinetic_energy_and_motion": "N 40%, O 21%, C 20%; turns C₆H₁₅O₃N₃ groups"}, {"frequency_cm-1": 107, "symmetry": "E", "area_percent_of_strongest": 4, "kinetic_energy_and_motion": "Br 29%, N 22%, O 22%"}, {"frequency_cm-1": 125, "symmetry": "E", "area_percent_of_strongest": 8, "kinetic_energy_and_motion": "O 38%, N 24%, C 16%"}, {"frequency_cm-1": 156, "symmetry": "E", "area_percent_of_strongest": 1, "kinetic_energy_and_motion": "Na 45%, N 19%, O 15%"}, {"frequency_cm-1": 170, "symmetry": "E", "area_percent_of_strongest": 3, "kinetic_energy_and_motion": "O 28%, N 26%, Na 20%; bends C₆H₁₅O₃N₃ groups"}, {"frequency_cm-1": 195, "symmetry": "A1", "area_percent_of_strongest": "<1", "kinetic_energy_and_motion": "Na 69%, O 18%"}, {"frequency_cm-1": 203, "symmetry": "E", "area_percent_of_strongest": 1, "kinetic_energy_and_motion": "Na 47%, O 22%"}, {"frequency_cm-1": 221, "symmetry": "E", "area_percent_of_strongest": 2, "kinetic_energy_and_motion": "Na 34%, O 33%; bends C₆H₁₅O₃N₃ groups"}, {"frequency_cm-1": 230, "symmetry": "A1", "area_percent_of_strongest": 4, "kinetic_energy_and_motion": "N 39%, H 32%, O 18%; bends C₆H₁₅O₃N₃ groups"}, {"frequency_cm-1": 261, "symmetry": "E", "area_percent_of_strongest": 2, "kinetic_energy_and_motion": "O 48%, H 25%; bends C₆H₁₅O₃N₃ groups"}, {"frequency_cm-1": 273, "symmetry": "E", "area_percent_of_strongest": 4, "kinetic_energy_and_motion": "O 49%, H 16%; bends C₆H₁₅O₃N₃ groups"}, {"frequency_cm-1": 275, "symmetry": "A1", "area_percent_of_strongest": "<1", "kinetic_energy_and_motion": "O 62%; bends C₆H₁₅O₃N₃ groups"}, {"frequency_cm-1": 285, "symmetry": "E", "area_percent_of_strongest": 1, "kinetic_energy_and_motion": "N 35%, H 30%, O 24%; bends C₆H₁₅O₃N₃ groups"}, {"frequency_cm-1": 288, "symmetry": "E", "area_percent_of_strongest": 2, "kinetic_energy_and_motion": "N 35%, H 33%, O 27%; bends C₆H₁₅O₃N₃ groups"}, {"frequency_cm-1": 299, "symmetry": "A1", "area_percent_of_strongest": "<1", "kinetic_energy_and_motion": "O 60%, H 22%, N 16%; bends C₆H₁₅O₃N₃ groups"}, {"frequency_cm-1": 357, "symmetry": "E", "area_percent_of_strongest": 2, "kinetic_energy_and_motion": "O 32%, H 31%, N 20%; bends C₆H₁₅O₃N₃ groups"}, {"frequency_cm-1": 368, "symmetry": "E", "area_percent_of_strongest": 2, "kinetic_energy_and_motion": "O 35%, N 24%, H 21%; bends C₆H₁₅O₃N₃ groups"}, {"frequency_cm-1": 389, "symmetry": "A1", "area_percent_of_strongest": 2, "kinetic_energy_and_motion": "H 66%, N 18%; bends C₆H₁₅O₃N₃ groups"}, {"frequency_cm-1": 390, "symmetry": "E", "area_percent_of_strongest": 1, "kinetic_energy_and_motion": "H 45%, N 42%; bends C₆H₁₅O₃N₃ groups"}, {"frequency_cm-1": 404, "symmetry": "E", "area_percent_of_strongest": 5, "kinetic_energy_and_motion": "H 43%, N 41%; bends C₆H₁₅O₃N₃ groups"}, {"frequency_cm-1": 496, "symmetry": "E", "area_percent_of_strongest": "<1", "kinetic_energy_and_motion": "C 60%, H 16%; bends C₆H₁₅O₃N₃ groups"}, {"frequency_cm-1": 502, "symmetry": "E", "area_percent_of_strongest": 5, "kinetic_energy_and_motion": "C 59%, H 16%; bends C₆H₁₅O₃N₃ groups"}, {"frequency_cm-1": 510, "symmetry": "A1", "area_percent_of_strongest": 14, "kinetic_energy_and_motion": "N 57%, H 21%, C 20%; bends C₆H₁₅O₃N₃ groups"}, {"frequency_cm-1": 545, "symmetry": "A1", "area_percent_of_strongest": "<1", "kinetic_energy_and_motion": "C 47%, H 32%; bends C₆H₁₅O₃N₃ groups"}, {"frequency_cm-1": 579, "symmetry": "A1", "area_percent_of_strongest": 1, "kinetic_energy_and_motion": "H 85%; bends C₆H₁₅O₃N₃ groups"}, {"frequency_cm-1": 580, "symmetry": "E", "area_percent_of_strongest": "<1", "kinetic_energy_and_motion": "H 94%; bends C₆H₁₅O₃N₃ groups"}, {"frequency_cm-1": 596, "symmetry": "E", "area_percent_of_strongest": 6, "kinetic_energy_and_motion": "H 94%; bends C₆H₁₅O₃N₃ groups"}, {"frequency_cm-1": 745, "symmetry": "E", "area_percent_of_strongest": "<1", "kinetic_energy_and_motion": "C 58%, H 23%, O 18%; bends C₆H₁₅O₃N₃ groups"}, {"frequency_cm-1": 749, "symmetry": "E", "area_percent_of_strongest": "<1", "kinetic_energy_and_motion": "C 60%, H 22%, O 17%; bends C₆H₁₅O₃N₃ groups"}, {"frequency_cm-1": 778, "symmetry": "A1", "area_percent_of_strongest": 7, "kinetic_energy_and_motion": "C 45%, O 33%, H 22%"}, {"frequency_cm-1": 863, "symmetry": "E", "area_percent_of_strongest": 4, "kinetic_energy_and_motion": "C 61%, H 26%"}, {"frequency_cm-1": 867, "symmetry": "E", "area_percent_of_strongest": "<1", "kinetic_energy_and_motion": "C 62%, H 26%"}, {"frequency_cm-1": 924, "symmetry": "A1", "area_percent_of_strongest": 1, "kinetic_energy_and_motion": "C 77%; bends C₆H₁₅O₃N₃ groups"}, {"frequency_cm-1": 942, "symmetry": "E", "area_percent_of_strongest": "<1", "kinetic_energy_and_motion": "C 39%, H 30%, O 21%"}, {"frequency_cm-1": 949, "symmetry": "E", "area_percent_of_strongest": 4, "kinetic_energy_and_motion": "C 40%, H 31%, O 21%"}, {"frequency_cm-1": 990, "symmetry": "E", "area_percent_of_strongest": "<1", "kinetic_energy_and_motion": "H 50%, N 24%, C 21%; bends C₆H₁₅O₃N₃ groups"}, {"frequency_cm-1": 994, "symmetry": "A1", "area_percent_of_strongest": 6, "kinetic_energy_and_motion": "H 58%, N 23%; bends C₆H₁₅O₃N₃ groups"}, {"frequency_cm-1": 1001, "symmetry": "E", "area_percent_of_strongest": 5, "kinetic_energy_and_motion": "H 53%, N 25%, C 19%; bends C₆H₁₅O₃N₃ groups"}, {"frequency_cm-1": 1043, "symmetry": "A1", "area_percent_of_strongest": "<1", "kinetic_energy_and_motion": "H 53%, C 45%"}, {"frequency_cm-1": 1074, "symmetry": "E", "area_percent_of_strongest": "<1", "kinetic_energy_and_motion": "C 44%, H 43%"}, {"frequency_cm-1": 1081, "symmetry": "E", "area_percent_of_strongest": 2, "kinetic_energy_and_motion": "C 46%, H 41%"}, {"frequency_cm-1": 1083, "symmetry": "A1", "area_percent_of_strongest": 7, "kinetic_energy_and_motion": "C 49%, H 34%"}, {"frequency_cm-1": 1140, "symmetry": "E", "area_percent_of_strongest": 2, "kinetic_energy_and_motion": "H 51%, C 37%; bends C₆H₁₅O₃N₃ groups"}, {"frequency_cm-1": 1145, "symmetry": "E", "area_percent_of_strongest": 2, "kinetic_energy_and_motion": "H 52%, C 37%; bends C₆H₁₅O₃N₃ groups"}, {"frequency_cm-1": 1165, "symmetry": "A1", "area_percent_of_strongest": 3, "kinetic_energy_and_motion": "H 51%, C 35%; bends C₆H₁₅O₃N₃ groups"}, {"frequency_cm-1": 1206, "symmetry": "A1", "area_percent_of_strongest": "<1", "kinetic_energy_and_motion": "H 62%, C 36%; bends C₆H₁₅O₃N₃ groups"}, {"frequency_cm-1": 1230, "symmetry": "E", "area_percent_of_strongest": 2, "kinetic_energy_and_motion": "H 70%, C 26%; bends C₆H₁₅O₃N₃ groups"}, {"frequency_cm-1": 1232, "symmetry": "E", "area_percent_of_strongest": 7, "kinetic_energy_and_motion": "H 68%, C 28%; bends C₆H₁₅O₃N₃ groups"}, {"frequency_cm-1": 1234, "symmetry": "A1", "area_percent_of_strongest": 1, "kinetic_energy_and_motion": "H 54%, C 40%; bends C₆H₁₅O₃N₃ groups"}, {"frequency_cm-1": 1260, "symmetry": "E", "area_percent_of_strongest": 4, "kinetic_energy_and_motion": "H 86%; bends C₆H₁₅O₃N₃ groups"}, {"frequency_cm-1": 1272, "symmetry": "E", "area_percent_of_strongest": 1, "kinetic_energy_and_motion": "H 85%; bends C₆H₁₅O₃N₃ groups"}, {"frequency_cm-1": 1324, "symmetry": "A1", "area_percent_of_strongest": "<1", "kinetic_energy_and_motion": "H 74%, C 23%; bends C₆H₁₅O₃N₃ groups"}, {"frequency_cm-1": 1325, "symmetry": "E", "area_percent_of_strongest": 11, "kinetic_energy_and_motion": "H 72%, C 25%; bends C₆H₁₅O₃N₃ groups"}, {"frequency_cm-1": 1330, "symmetry": "E", "area_percent_of_strongest": 5, "kinetic_energy_and_motion": "H 66%, C 31%; bends C₆H₁₅O₃N₃ groups"}, {"frequency_cm-1": 1345, "symmetry": "E", "area_percent_of_strongest": "<1", "kinetic_energy_and_motion": "H 75%, C 21%; bends C₆H₁₅O₃N₃ groups"}, {"frequency_cm-1": 1346, "symmetry": "A1", "area_percent_of_strongest": 1, "kinetic_energy_and_motion": "H 78%, C 21%; bends C₆H₁₅O₃N₃ groups"}, {"frequency_cm-1": 1354, "symmetry": "E", "area_percent_of_strongest": "<1", "kinetic_energy_and_motion": "H 74%, C 23%; bends C₆H₁₅O₃N₃ groups"}, {"frequency_cm-1": 1410, "symmetry": "A1", "area_percent_of_strongest": "<1", "kinetic_energy_and_motion": "H 79%, C 16%; bends C₆H₁₅O₃N₃ groups"}, {"frequency_cm-1": 1412, "symmetry": "E", "area_percent_of_strongest": 1, "kinetic_energy_and_motion": "H 74%, C 21%; bends C₆H₁₅O₃N₃ groups"}, {"frequency_cm-1": 1417, "symmetry": "E", "area_percent_of_strongest": "<1", "kinetic_energy_and_motion": "H 73%, C 23%; bends C₆H₁₅O₃N₃ groups"}, {"frequency_cm-1": 1440, "symmetry": "E", "area_percent_of_strongest": "<1", "kinetic_energy_and_motion": "H 62%, C 32%; bends C₆H₁₅O₃N₃ groups"}, {"frequency_cm-1": 1446, "symmetry": "A1", "area_percent_of_strongest": "<1", "kinetic_energy_and_motion": "H 71%, C 24%; bends C₆H₁₅O₃N₃ groups"}, {"frequency_cm-1": 1452, "symmetry": "E", "area_percent_of_strongest": 1, "kinetic_energy_and_motion": "H 66%, C 29%; bends C₆H₁₅O₃N₃ groups"}, {"frequency_cm-1": 1602, "symmetry": "A1", "area_percent_of_strongest": "<1", "kinetic_energy_and_motion": "H 92%; bends C₆H₁₅O₃N₃ groups"}, {"frequency_cm-1": 1607, "symmetry": "E", "area_percent_of_strongest": 4, "kinetic_energy_and_motion": "H 92%; bends C₆H₁₅O₃N₃ groups"}, {"frequency_cm-1": 1608, "symmetry": "E", "area_percent_of_strongest": 6, "kinetic_energy_and_motion": "H 92%; bends C₆H₁₅O₃N₃ groups"}, {"frequency_cm-1": 2996, "symmetry": "E", "area_percent_of_strongest": 3, "kinetic_energy_and_motion": "H 93%; stretches C–H"}, {"frequency_cm-1": 2997, "symmetry": "E", "area_percent_of_strongest": 2, "kinetic_energy_and_motion": "H 93%; stretches C–H"}, {"frequency_cm-1": 3000, "symmetry": "A1", "area_percent_of_strongest": 20, "kinetic_energy_and_motion": "H 92%; stretches C–H"}, {"frequency_cm-1": 3006, "symmetry": "E", "area_percent_of_strongest": 5, "kinetic_energy_and_motion": "H 92%; stretches C–H"}, {"frequency_cm-1": 3007, "symmetry": "E", "area_percent_of_strongest": 27, "kinetic_energy_and_motion": "H 92%; stretches C–H"}, {"frequency_cm-1": 3017, "symmetry": "A1", "area_percent_of_strongest": 100, "kinetic_energy_and_motion": "H 92%; stretches C–H"}, {"frequency_cm-1": 3427, "symmetry": "E", "area_percent_of_strongest": 12, "kinetic_energy_and_motion": "H 95%; stretches N–H symmetrically"}, {"frequency_cm-1": 3427, "symmetry": "E", "area_percent_of_strongest": 28, "kinetic_energy_and_motion": "H 95%; stretches N–H symmetrically"}, {"frequency_cm-1": 3428, "symmetry": "A1", "area_percent_of_strongest": 38, "kinetic_energy_and_motion": "H 95%; stretches N–H symmetrically"}, {"frequency_cm-1": 3456, "symmetry": "E", "area_percent_of_strongest": 24, "kinetic_energy_and_motion": "H 94%; stretches O–H"}, {"frequency_cm-1": 3458, "symmetry": "E", "area_percent_of_strongest": 43, "kinetic_energy_and_motion": "H 94%; stretches O–H"}, {"frequency_cm-1": 3499, "symmetry": "A1", "area_percent_of_strongest": 52, "kinetic_energy_and_motion": "H 94%; stretches O–H"}, {"frequency_cm-1": 3519, "symmetry": "E", "area_percent_of_strongest": 2, "kinetic_energy_and_motion": "H 92%; stretches N–H antisymmetrically"}, {"frequency_cm-1": 3520, "symmetry": "E", "area_percent_of_strongest": 4, "kinetic_energy_and_motion": "H 92%; stretches N–H antisymmetrically"}, {"frequency_cm-1": 3523, "symmetry": "A1", "area_percent_of_strongest": 14, "kinetic_energy_and_motion": "H 92%; stretches N–H antisymmetrically"}], "optical_modes_by_where_symmetry_allows_them": {"Raman and infrared": "28A1 + 57E", "neither Raman nor infrared": "29A2"}, "mean_electronic_permittivity": 2.69}, "ground_state": {"method": "r²SCAN+rVV10", "program": "dft", "energy_above_hull_meV_per_atom": 130, "magnetic_order": "none"}, "notes_on_the_results": {"notes": ["In the vibration at 3017 cm⁻¹, with the largest move of an atom taken as 0.1 Å, the first-order changes of length include +0.07 to +0.11 Å for C–H (1.10 Å long).", "For the three strongest lines, the sites with at least 15% of the kinetic energy are: H5 (65%) and H3 (28%) in the A1 line at 3017 cm⁻¹; H4 (86%) in the A1 line at 3499 cm⁻¹; H4 (94%) in the E line at 3458 cm⁻¹. An element's sites are numbered in the structure's order."]}, "run_times": {"this_property": ["r²SCAN+rVV10 finite-difference Γ-point phonons with their ground state (58 atoms, 3×3×3 k-mesh): 5.7 min on 16 vCPUs (AMD EPYC).", "r²SCAN DFPT permittivity and Born charges with their ground state (58 atoms, 3×3×3 k-mesh, further k-points of its own for the field's response): 21 s on 16 vCPUs (AMD EPYC).", "r²SCAN DFPT Raman tensors and χ⁽²⁾ with their ground state (58 atoms, 2×2×2 k-mesh, 3×3×3 k-mesh for the density and further k-points of its own for the field's response): 1.8 min on 16 vCPUs (AMD EPYC).", "Together these used 2.1 vCPU-hours."]}}